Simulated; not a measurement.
{"formula": "Cu2InAlSe3S", "space_group": "P1", "property": "Seebeck coefficient against doping and temperature", "of": {"carriers": "electrons"}, "method": {"name": "Boltzmann equation at a constant relaxation time, on r²SCAN's bands with spin–orbit coupling", "program": "The DFT code and BoltzTraP2 26.3.1", "known_error": "In our tests on 18 doped crystals with gaps under 1 eV in r²SCAN, it missed 76 measured coefficients by 24 μV/K in the median, and nine in ten by under 100."}, "notes": ["BoltzTraP2 interpolated the bands from 578 k-points that symmetry leaves distinct, and misses further points near the edges by about 1 meV.", "Each mass is that of one parabolic band with as many electrons and the same conductivity or Seebeck coefficient. Those are of the electrons alone, and count the undoped crystal's own among them.", "The values without an axis are for grains of all orientations side by side. In so low a symmetry the axes are the conductivity's principal ones, which are found anew at each doping and temperature.", "While one sign of carrier conducts, the coefficient depends on how the relaxation time changes with energy, and not on its length. The second set of values has scattering in proportion to the density of states, which in doped crystals missed measurements by more, nearly always falling short, and sometimes had the wrong sign.", "Doping only moves the Fermi level in the static crystal's bands, which is crude at 10²¹ per cm³. Phonon drag and polarons are left out, and whether the crystal can be so doped or so heated isn't calculated.", "The remaining notes are on the crystal's structure and ground state.", "r²SCAN puts Cu's and Ag's filled d levels too high, so such a compound's gap is typically 0.6 to 1.1 eV too narrow, and can close."], "caution": "Some of these results are doubtful; see the notes after them.", "values": {"net_doping_per_cm3": [1e+18, 1e+19, 1e+20, 1e+21], "seebeck_coefficient_microvolt_per_K": {"300 K": [-239, -87, -26, null], "600 K": [-332, -155, -53, null], "900 K": [-364, -207, -83, null]}, "seebeck_coefficient_with_scattering_by_density_of_states_microvolt_per_K": {"300 K": [-186, -47, -2, null], "600 K": [-270, -97, -5, null], "900 K": [-312, -139, -13, null]}, "seebeck_coefficient_by_axis_microvolt_per_K": {"best conducting": {"300 K": [-239, -87, -26, null], "600 K": [-333, -155, -53, null], "900 K": [-366, -208, -85, null]}, "second": {"300 K": [-239, -87, -26, null], "600 K": [-332, -155, -53, null], "900 K": [-365, -208, -85, null]}, "third": {"300 K": [-239, -87, -25, null], "600 K": [-332, -154, -51, null], "900 K": [-360, -205, -78, null]}}, "conductivity_over_relaxation_time_1e18_per_ohm_m_s": {"300 K": [0.19, 1.7, 11, null], "600 K": [0.17, 1.6, 10, null], "900 K": [0.17, 1.4, 9.8, null]}, "conductivity_over_relaxation_time_by_axis_1e18_per_ohm_m_s": {"best conducting": {"300 K": [0.2, 1.8, 11, null], "600 K": [0.18, 1.7, 11, null], "900 K": [0.19, 1.5, 11, null]}, "second": {"300 K": [0.2, 1.7, 11, null], "600 K": [0.18, 1.6, 11, null], "900 K": [0.18, 1.5, 10, null]}, "third": {"300 K": [0.17, 1.5, 9.5, null], "600 K": [0.15, 1.4, 9.2, null], "900 K": [0.16, 1.3, 8.7, null]}}, "undoped_seebeck_coefficient_microvolt_per_K": {"600 K": -500, "900 K": -333}, "undoped_seebeck_coefficient_with_scattering_by_density_of_states_microvolt_per_K": {"600 K": -632, "900 K": -399}, "undoped_seebeck_coefficient_by_axis_microvolt_per_K": {"best conducting": {"600 K": -467, "900 K": -330}, "second": {"600 K": -515, "900 K": -340}, "third": {"600 K": -521, "900 K": -328}}, "undoped_conductivity_over_relaxation_time_1e18_per_ohm_m_s": {"600 K": 0.0027, "900 K": 0.068}, "undoped_conductivity_over_relaxation_time_by_axis_1e18_per_ohm_m_s": {"best conducting": {"600 K": 0.0029, "900 K": 0.072}, "second": {"600 K": 0.0027, "900 K": 0.069}, "third": {"600 K": 0.0024, "900 K": 0.062}}, "undoped_carriers_of_each_sign_per_cm3": {"600 K": 1.4e+16, "900 K": 4e+17}, "fermi_level_above_the_conduction_band_bottom_eV": {"300 K": [0.0, 0.11, 0.41, null], "600 K": [-0.07, 0.09, 0.4, null], "900 K": [-0.15, 0.04, 0.37, null]}, "conductivity_mass_in_electron_masses": {"300 K": [0.15, 0.17, 0.26, null], "600 K": [0.17, 0.18, 0.27, null], "900 K": [0.19, 0.2, 0.29, null]}, "seebeck_mass_in_electron_masses": {"300 K": [0.13, 0.14, 0.18, null], "600 K": [0.14, 0.15, 0.19, null], "900 K": [0.15, 0.16, 0.21, null]}, "highest_power_factor_over_relaxation_time_1e10_W_per_m_K2_s": {"300 K": 1.4, "600 K": 3.8, "900 K": 7.6}, "doping_at_that_power_factor_per_cm3": {"300 K": 4e+18, "600 K": 1e+19, "900 K": 2e+20}, "seebeck_coefficient_at_that_power_factor_microvolt_per_K": {"300 K": -136, "600 K": -135, "900 K": -71}, "with_a_coefficient_of_at_least_100_microvolt_per_K": {"highest_power_factor_over_relaxation_time_1e10_W_per_m_K2_s": {"900 K": 7.0}, "doping_at_that_power_factor_per_cm3": {"900 K": 3e+19}, "seebeck_coefficient_at_that_power_factor_microvolt_per_K": {"900 K": -130}}, "gap_of_these_bands_eV": 0.79}, "structure": {"cell": {"a": 5.62, "b": 5.626, "c": 6.855, "alpha": 113.94, "beta": 113.94, "gamma": 90.16}, "sites": [["Cu", "1a", 0, 0, 0], ["Cu", "1a", 0.2374, 0.7029, 0.472], ["In", "1a", 0.7251, 0.2295, 0.4848], ["Al", "1a", 0.4758, 0.473, 0.9921], ["Se", "1a", 0.1289, 0.624, 0.7517], ["Se", "1a", 0.5946, 0.0918, 0.7514], ["Se", "1a", 0.8626, 0.8275, 0.2236], ["S", "1a", 0.3441, 0.3604, 0.2231]], "relaxed_in": "r²SCAN", "starting_structure": "a calculated one from the Open Quantum Materials Database"}, "ground_state": {"method": "r²SCAN", "program": "dft", "energy_above_hull_meV_per_atom": 24, "magnetic_order": "none"}, "notes_on_the_results": {"notes": ["The undoped crystal's own electrons and holes change the coefficient by 10 μV/K or more up to 10¹⁸ per cm³ at 900 K, and the second set's often at heavier doping and lower temperature too. Those values hang on the gap, and on giving electrons and holes the same relaxation time. r²SCAN usually makes a gap too narrow. HSE06 gives these bands a gap of 1.55 eV.", "The bands have a gap of 0.79 eV, against a gap of 0.80 eV without spin–orbit coupling.", "Within 0.3 eV of their bottom, the conduction bands have minima at Γ (one valley).", "The undoped values hang on the gap, and the coefficient above all on the assumption that electrons and holes have the same relaxation time. At 600 K they hold only for a perfect crystal, since a real one's defects can outnumber so few carriers. At 300 K the gap is too wide for the sums to give them.", "A null Seebeck coefficient at one doping is where the Fermi level would lie over 0.5 eV beyond the gap, which wasn't calculated.", "The highest power factor is sought among the dopings of 10¹⁷ to 10²¹ per cm³ that give the coefficient the carriers' own sign, and leave the Fermi level within 0.5 eV of the gap. At 900 K it is still rising at one of those limits. At 900 K its coefficient is under 100 μV/K in size, so the carriers' own conduction of heat would leave a poor thermoelectric."]}, "run_times": {"this_property": ["r²SCAN+SOC single point with band energies, 3 runs (8 atoms, 120 k-points): from 72 s (bands at 168 k-points) to 94 s (bands at 286 k-points) on 16 vCPUs (AMD EPYC), summing to 4.0 min.", "BoltzTraP2, band interpolation and Boltzmann transport (8 atoms, 14 bands, 578 irreducible k-points): 16 s on 4 vCPUs (AMD EPYC).", "BoltzTraP2, band interpolation and search for valleys (8 atoms, 14 bands, 578 irreducible k-points): 11 s on 4 vCPUs (AMD EPYC).", "Together these used 66 vCPU-minutes."]}}